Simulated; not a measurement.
{"formula": "Mg4ZnIn4", "space_group": "I4/mmm", "property": "relaxed structure and formation energy", "method": {"name": "r²SCAN", "program": "dft", "known_error": "On alloys and other crystals with few anions or none in our tests, it missed measured formation enthalpies by 0.05 eV per atom and volumes by 1.5% on average. Its competing phases and elements may have used any of our builds. Put on one zero, their energies agreed within 0.13 meV per atom in nine of ten, but about one magnetic run in fifty ended in another state."}, "notes": ["A learned potential took the relaxation's first steps, and DFT finished it. No distortion of lower symmetry was looked for, except any that an order of spins or orbitals brings, so the crystal may be unstable against one.", "The hull is built from a list of measured and predicted phases of these elements, in the same method. Most of those were relaxed by a learned potential and then loosely by DFT, which in a few left the potential's cell as it was.", "The states at the Fermi level are averaged over about 0.1 eV.", "The formation energy is relative to hcp Mg, hcp Zn and tetragonal In.", "Our list of phases has no other structure of this formula, so none was compared."], "structure": {"cell": {"a": 9.513, "c": 4.399}, "sites": [["Mg", "8h", 0.3385, 0.3385, 0], ["Zn", "2a", 0, 0, 0], ["In", "8i", 0.3215, 0, 0]], "relaxed_in": "r²SCAN", "before_relaxation": {"source": "a calculated one from the Alexandria database", "space_group": "I4/mmm", "cell": {"a": 9.579, "c": 4.464}, "sites": [["Mg", "8h", 0.3383, 0.3383, 0], ["Zn", "2a", 0, 0, 0], ["In", "8i", 0.3211, 0, 0]]}}, "values": {"formation_energy_eV_per_atom": -0.065, "energy_above_hull_meV_per_atom": 71, "cohesive_energy_eV_per_atom": 2.05, "band_gap_eV": 0.0, "states_at_fermi_level_per_eV_per_atom": 0.39, "unenhanced_sommerfeld_coefficient_mJ_per_K2_per_mol_of_atoms": 0.93, "density_g_per_cm3": 5.19, "volume_Å3_per_atom": 22.12, "magnetic_order": "none", "dimensions_of_bonding": 3, "is_polar": false, "nearest_neighbours_Å": {"Zn–In": 3.06, "Mg–Mg": 3.07}, "neighbours": {"Mg": "4 Mg (2 at 3.07 and 2 at 3.24 Å), 6 In (4 at 3.08 and 2 at 3.22 Å) and 2 Zn at 3.09 Å [cuboctahedron]", "Zn": "4 In at 3.06 Å and 8 Mg at 3.09 Å [cuboctahedron]", "In": "1 Zn at 3.06 Å, 6 Mg (4 at 3.08 and 2 at 3.22 Å) and 5 In (4 at 3.26 and 1 at 3.40 Å) [cuboctahedron]"}, "lowest_mixture_of_other_formulas": [{"formula": "MgIn", "space_group": "P4/mmm", "share_of_atoms": 0.444, "formation_energy_eV_per_atom": -0.136, "structure_is_from": "the Materials Project"}, {"formula": "Mg3In4", "space_group": "Cmmm", "share_of_atoms": 0.389, "formation_energy_eV_per_atom": -0.123, "structure_is_by_analogy": true}, {"formula": "MgZn2", "space_group": "P6_3/mmc", "share_of_atoms": 0.167, "formation_energy_eV_per_atom": -0.165, "structure_is_from": "the Materials Project"}], "energy_above_that_mixture_meV_per_atom": 71}, "notes_on_the_results": {"notes": ["No moments survive from a start with parallel spins."]}, "run_times": {"relaxation_and_ground_state": ["The learned potential PET-MAD, first guess at the structure, which DFT may not use (9 atoms): 10 s on 4 vCPUs (AMD EPYC).", "r²SCAN single point, 4 runs (9 atoms): from 9 s (160 k-points, light settings) to 17 s (648 k-points) on 4 vCPUs (AMD EPYC), summing to 51 s.", "r²SCAN relaxation (9 atoms, 192 k-points, 5 steps): 15 s on 4 vCPUs (AMD EPYC).", "r²SCAN single point with band energies (9 atoms, 320 k-points, bands at 129 k-points): 11 s on 16 vCPUs (AMD EPYC).", "Together these used 8.0 vCPU-minutes."]}}